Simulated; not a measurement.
{"property": "binding of a point defect to a dislocation", "host": "GaP", "host_structure": "zinc-blende", "dislocation": "30° Shockley partial", "burgers_vector": "1/6⟨112⟩, 2.23 Å long", "line": "⟨110⟩", "glide_plane": "{111}", "core": "Ga core", "form": "glide set, with its core atoms paired along the line", "defect": "Mn in place of Ga", "series": ["Substitutes for Ga, and its vacancy, at the 30° Shockley partial (Ga core) in GaP, by defect", "Mn in place of Ga at the dislocations of GaP, by dislocation"], "definition": "The defect's energy in the perfect crystal less that at its best place found at the core, each over the same cell without it, so that a positive value means attraction. The defect is defined by the atoms added and removed, and may take any shape. The main value has the Fermi level at the middle of each method's own gap, and on each side the charge that HSE06 makes stable there, among those found. The cores' own bands keep their filling.", "cell": "A periodic cell of 576 atoms, 15.4 Å long along the line, has two straight dislocations of opposite sign, joined by a ribbon of intrinsic stacking fault. Each lies 19 Å from the nearest other, and the cell was strained to cancel its mean stress, except along the line. The two cores are chemically unlike, and can carry opposite charges, which shifts each one's electrostatic potential. One dislocation takes the defect.", "method": "Plane-wave PAW DFT in our DFT code, at 0 K, with no vibrations or spin–orbit coupling. Every run has a cutoff of 330 eV (the middle of its fade, and below the program's default for many elements) and Gaussian smearing of 0.01 eV. r²SCAN relaxed the structures, at its own lattice. The values in HSE06 and a dielectric-dependent r²SCAN hybrid (10.7% exact exchange, which is 1/ε∞ in r²SCAN) are single points on those. Each supercell's energy follows our DFT code's search for lower electronic states, magnetic ones included. The reference is a perfect supercell of 576 atoms with the same length along the line. Forces are under 0.02 eV/Å, at the k-point (¼, ¼, ¼). Charged cells have Kumagai and Oba's correction, with r²SCAN's static permittivity (a mean of 11.4), and the two cells are aligned by the potential at the atoms farthest from the cores. A charge counts only where our own test finds its carriers bound to the defect, and not spread through the cell or along a core. A carrier that only a hybrid's own relaxation would trap is missed.", "search": "At the core the learned potential PET-OMat made 62 relaxations, from unlike sites and from random leaps. At each charge of the main search another learned potential relaxed 42 starts. DFT relaxed 22 structures: the lowest of those and some sites picked for their strain or bonding, and at other charges its own lowest and some with a bond opened. The perfect crystal was searched likewise, with 6 in DFT.", "known_errors": "This kind of calculation missed its small check against measurements. In Si, r²SCAN binds neutral O 44% and neutral B 90% more strongly than measured, and neutral Au 53% more weakly, though measurements average over sites. A weaker check of sites, mostly against images of nitride alloys, passed with 9 of 10: in eight cases in GaN, AlN and diamond (four from one experiment) r²SCAN puts the solute on the observed side of the core, as its size alone would, and in GaN it picks the dislocation that gathers more Al, but not the one that gathers more Mg. Binding energies in other hosts, and the charge levels, are unchecked. In 15 repeats, a cell with 1.8 times the atoms changed r²SCAN's binding by 0.025 eV (3%) on average, and by up to 0.08 eV (20%) for a charged dopant in GaAs. In 5, a longer line changed it by 0.016 eV (1%) on average. In 29 random cases, two searches from different seeds, one twice as wide and neither with exchanges of atoms, gave main values within 0.05 eV in 25. For a vacancy and an interstitial in SiC they differed by 0.6 and 0.7 eV (19 and 66%). In 6 cases the energy at some charge differed by over 0.1 eV, so the other charges and the levels are less sure. On 67 bindings in 14 semiconductors, r²SCAN in VASP differed by 0.024 eV (2%) on average, and at most by 0.18 eV (43%), for Cu in InP. That leaves out five in which VASP ended in another spin state, and those in which it gave no value. In 58 tests of r²SCAN, PBEsol and RPBE on small cells, these settings gave forces within 0.5% of those at 600 eV with the default cores.", "doubts": ["A charged defect's binding here includes the electrostatic potential of a charged line, which depends on the distance to the other core, and in a real crystal on its screening."], "charge": {"at_the_core": -1, "in_the_perfect_crystal": -1}, "binding_energy_eV": {"r²SCAN": 0.16, "HSE06": 0.18, "dielectric-dependent r²SCAN hybrid": 0.18}, "agreement": "All find attraction. They span 0.02 eV, or 12% of their mean size.", "by_charge": {"+2": {"r²SCAN at the core": "3 P at 2.34–2.35 Å, 4.0 μB, but not stable while the clean core is neutral, so the core itself may hold these carriers", "r²SCAN in the perfect crystal": "4 P at 2.36 Å, 2.0 μB, and metastable, as freeing carriers to a band gains 0.14 eV"}, "+1": {"r²SCAN at the core": "3 P at 2.35–2.36 Å, 5.0 μB", "r²SCAN in the perfect crystal": "4 P at 2.36–2.37 Å, 3.0 μB", "binding_eV": {"r²SCAN": 1.32, "HSE06": 2.04}}, "0": {"r²SCAN at the core": "4 P at 2.37–2.40 Å, 4.0 μB", "r²SCAN in the perfect crystal": "4 P at 2.38 Å, 4.0 μB", "binding_eV": {"r²SCAN": 0.61, "HSE06": 0.73}}, "−1": {"r²SCAN at the core": "4 P at 2.43–2.46 Å, 5.0 μB", "r²SCAN in the perfect crystal": "4 P at 2.40 Å, 5.0 μB", "binding_eV": {"r²SCAN": 0.16, "HSE06": 0.18}}, "−2": {"r²SCAN at the core": "not calculated", "r²SCAN in the perfect crystal": "leaves electrons in a band"}}, "charge_levels": {"about": "Transitions between the charges that count, in eV above the perfect crystal's valence edge, so with no shallow, hydrogen-like ones. HSE06 has only the charges that r²SCAN makes stable, or nearly so, in or near its gap, at the core or in the crystal. The core's are given only within the window in which the clean core stays neutral, as judged by the clean array's bands and by opening a bond to trap two carriers.", "r²SCAN": {"crystal's_gap": 1.85, "in_the_perfect_crystal": {"+1/0": 0.01, "0/−1": 0.26}, "window": [0.42, 1.47], "at_the_core": {"+1/−1": 0.71}, "binding_eV_with_the_Fermi_level_at_the_window's_ends": [0.74, 0.16]}, "HSE06": {"crystal's_gap": 2.23, "in_the_perfect_crystal": {"0/−1": 0.23}, "window": [0.71, 1.96], "at_the_core": {"+1/−1": 1.03}, "binding_eV_with_the_Fermi_level_at_the_window's_ends": [0.82, 0.18]}}, "by_place": {"about": "r²SCAN's binding at each unlike place that it relaxed, with the charge 0 there and in the perfect crystal. It leaves out 3 where the defect didn't hold that charge or the other dislocation changed, which may be lower.", "columns": ["x from the core's middle (Å)", "y", "the clean site's volume (% over the crystal's)", "nearest atoms", "binding (eV)"], "rows": [[3.1, 0.6, 1.1, "4 P at 2.37–2.40 Å", 0.61], [0.1, 0.7, 1.2, "3 P + 1 Ga at 2.32–2.68 Å", 0.54], [0.1, 0.7, 1.9, "3 P + 1 Ga at 2.32–2.68 Å", 0.54], [-2.9, 0.6, -0.1, "4 P at 2.36–2.39 Å", 0.53], [1.8, -2.6, 5.1, "4 P at 2.39–2.45 Å", 0.47], [-0.9, 3.5, -4.7, "4 P at 2.33–2.41 Å", 0.28]]}, "structures_in_r²SCAN": {"about": "Of the main states. Atoms are given in Å from the guest, with z along the line, and at the core y normal to {111}. The crystal's nearest neighbours are 2.36 Å apart. A Löwdin charge depends on its basis, and suits only a comparison of the two places.", "clean_core": {"period_ang": 7.71, "in_7.71_ang_of_line": {"rings_of_3_4_5_or_7_atoms": {"5": 3}, "atoms_without_their_four_usual_neighbours": {"Ga bonded to 1 Ga and 3 P": 2}}, "shortest_and_longest_bonds_ang": {"Ga–P": [2.32, 2.46], "Ga–Ga": [2.48, 2.48]}, "least_and_greatest_bond_angle_deg": [88, 128]}, "at_the_core": {"ang_from_the_core's_middle": 3.1, "side": "away from the extra half-plane (stretched)", "clean_site's_Voronoi_volume_percent_over_the_crystal's": 5.1, "clean_site's_neighbours": {"P": 4}, "electron's_potential_energy_at_the_clean_site_over_the_far_atoms'_eV": 0.04, "nearest_atoms": "4 P at 2.43–2.46 Å", "ang_off_its_site": 0.05, "host_atoms_that_moved_over_0.3_bonds": 0, "Lowdin_charge_e": 1.08, "moment_added_to_the_cell_muB": 5.0, "guest's_Hirshfeld_moment_muB": 4.32, "charge_correction_eV": 0.06, "atoms": ["Mn 0.00 0.00 0.00", "P 0.26 2.37 0.47", "P 1.24 -0.84 1.92", "P 1.18 -0.88 -1.94", "P -2.28 -0.77 -0.50", "Ga -3.43 -0.03 1.37", "Ga 1.40 3.11 -1.44", "Ga 0.13 -0.04 3.83", "Ga 1.16 -3.18 1.83", "Ga 0.11 -0.06 -3.85", "Ga -2.26 -3.13 -0.37", "Ga 3.42 -0.09 -1.85", "Ga 1.15 -3.21 -2.04", "Ga -1.67 3.34 1.41", "Ga 3.46 -0.09 2.03", "P -2.19 -0.74 3.39", "P 0.42 2.27 -3.44", "Ga 1.51 3.09 2.32", "Ga -3.44 -0.01 -2.46"]}, "in_the_perfect_crystal": {"nearest_atoms": "4 P at 2.40 Å", "ang_off_its_site": 0.0, "host_atoms_that_moved_over_0.3_bonds": 0, "Lowdin_charge_e": 1.06, "moment_added_to_the_cell_muB": 5.0, "guest's_Hirshfeld_moment_muB": 4.25, "charge_correction_eV": 0.06, "atoms": ["Mn 0.00 0.00 0.00", "P 1.13 -0.80 -1.95", "P 1.13 -0.80 1.95", "P 0.00 2.40 0.00", "P -2.26 -0.80 0.00", "Ga 0.02 -0.02 -3.85", "Ga 0.02 -0.02 3.85", "Ga -3.35 -0.02 -1.91", "Ga -1.10 3.16 -1.91", "Ga -3.34 -0.02 1.91", "Ga -1.10 3.16 1.91", "Ga 2.21 3.16 0.00", "Ga -2.24 -3.13 0.00", "Ga 3.33 -0.02 -1.94", "Ga 1.13 -3.13 -1.94", "Ga 3.33 -0.02 1.94", "Ga 1.13 -3.13 1.94"]}}, "run_times": ["r²SCAN relaxation of the host alone in the dipole's cell, with a search for lower electronic states, in our DFT code (576 atoms): 46 s on one H200.", "a search of a defect's sites and shapes, with the learned potential PET-OMat, 2 runs (576 atoms): 99 to 122 s each on 16 vCPUs (Intel Xeon).", "r²SCAN relaxation of the defect in the dipole's cell, with a search for lower electronic states, in our DFT code, 22 runs (576 atoms): 74 to 175 s each on one H100.", "relaxations with a learned potential, and not DFT, 10 runs (576 atoms): 3 to 9 s each on one shared H100.", "r²SCAN relaxation of the host after the guest has left, in the dipole's cell, with a search for lower electronic states, in our DFT code, 2 runs (576 atoms): 59 to 61 s each on one H100.", "HSE06 single point of the defect in the dipole's cell, with a search for lower electronic states, in our DFT code, 4 runs (576 atoms): 152 to 183 s each on one H100.", "HSE06 single point of the host alone in the dipole's cell, with a search for lower electronic states, in our DFT code (576 atoms): 86 s on one H100.", "r²SCAN relaxation of carriers that the clean core traps, in the dipole's cell, with a search for lower electronic states, in our DFT code, 2 runs (576 atoms): 43 to 76 s each on one H100.", "HSE06 single point of carriers that the clean core traps, in the dipole's cell, with a search for lower electronic states, in our DFT code (576 atoms): 87 s on one H100.", "dielectric-dependent r²SCAN hybrid single point of the defect in the dipole's cell, with a search for lower electronic states, in our DFT code (576 atoms): 207 s on one H100.", "dielectric-dependent r²SCAN hybrid single point of the host alone in the dipole's cell, with a search for lower electronic states, in our DFT code (576 atoms): 116 s on one H200.", "r²SCAN relaxation of the host alone in the perfect supercell, with a search for lower electronic states, in our DFT code (576 atoms): 35 s on one H200.", "r²SCAN relaxation of the defect in the perfect supercell, with a search for lower electronic states, in our DFT code, 2 runs (576 atoms): 87 to 110 s each on one H100.", "r²SCAN relaxation of the defect in the perfect supercell, with a search for lower electronic states, in our DFT code, 4 runs (576 atoms): 66 to 100 s each on one H200.", "HSE06 single point of the defect in the perfect supercell, with a search for lower electronic states, in our DFT code, 4 runs (576 atoms): 196 to 309 s each on one H200.", "HSE06 single point of the host alone in the perfect supercell, with a search for lower electronic states, in our DFT code (576 atoms): 79 s on one H200.", "dielectric-dependent r²SCAN hybrid single point of the defect in the perfect supercell, with a search for lower electronic states, in our DFT code (576 atoms): 192 s on one H200.", "dielectric-dependent r²SCAN hybrid single point of the host alone in the perfect supercell, with a search for lower electronic states, in our DFT code (576 atoms): 112 s on one H200."]}